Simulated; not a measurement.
{"formula": "YbPdGe2", "space_group": "Immm", "property": "Bader charges", "method": {"name": "r²SCAN, with Bader's analysis of the density", "program": "our DFT code", "known_error": "In our tests on over 100 crystals, our DFT code's and VASP's mean charges of an element differed by 0.01 e in the median, and by about 0.3 e at most, in perchlorates, where our DFT code's match a calculation with all the electrons."}, "notes": ["Sites are numbered by element in the order of the structure's list, and are given only where an element's atoms differ by 0.05 e or more.", "A Bader charge is not an oxidation state: in a salt it's usually smaller, and in an alloy it also counts how the atoms share the space.", "Our own script averages the atoms' charges, and gives any maximum of the density on a bond between two like atoms of a non-metal or metalloid to those atoms.", "Electrons between the atoms, as in an electride, count as an atom's unless the density has a maximum there.", "The values leave out spin–orbit coupling.", "The remaining notes are on the crystal's structure and ground state.", "r²SCAN binds trivalent Yb too weakly, by about 0.6 eV for each Yb atom beyond its usual error, and divalent YbCl₂ by 0.4, in our tests against measurement. It also puts Yb's filled 4f levels too high, which narrows the gap of a compound of divalent Yb or closes it."], "caution": "The crystal's structure or ground state is in some doubt; see the notes after the results.", "values": {"mean_charges_e": {"Yb": 1.46, "Pd": -0.87, "Ge": -0.29}, "charges_of_unlike_sites_e": {"Yb1": 1.49, "Yb2": 1.42, "Ge1": -0.21, "Ge2": -0.7, "Ge3": -0.13}, "mean_basin_volumes_Å3": {"Yb": 16.3, "Pd": 20.3, "Ge": 20.3}}, "structure": {"cell": {"a": 4.344, "b": 8.831, "c": 16.114}, "sites": [["Yb", "4g", 0, 0.2387, 0], ["Yb", "4i", 0, 0, 0.2028], ["Pd", "8l", 0, 0.2497, 0.352], ["Ge", "4i", 0, 0, 0.4236], ["Ge", "4j", 0.5, 0, 0.0749], ["Ge", "8l", 0, 0.3507, 0.1966]], "relaxed_in": "r²SCAN", "starting_structure": "a calculated one from the Materials Project"}, "ground_state": {"method": "r²SCAN", "program": "our DFT code", "energy_above_hull_meV_per_atom": 0, "magnetic_order": "none"}, "notes_on_the_results": {"notes": ["The remaining notes are on the crystal's structure and ground state.", "Learned potentials relaxed some other structures of this formula and put them higher, and DFT didn't calculate them, so one may still be lower.", "Spin–orbit coupling takes the ground state's density of states at the Fermi level from 0.60 to 1.73 per eV per atom. So large a change may come from a sharp peak, and is then unreliable."]}, "run_times": {"this_property": ["Our DFT code, r²SCAN single point with Bader charges (16 atoms, 288 k-points): 32 s on 16 vCPUs (AMD EPYC)."]}}